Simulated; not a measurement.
{"formula": "La2RhPt7P", "space_group": "Amm2", "property": "orbital make-up of the electronic states", "method": {"name": "r²SCAN, with Löwdin's projections of the states", "program": "our DFT code", "known_error": "In our tests on 61 crystals, our DFT code and VASP agreed within 0.05 eV on a centre and 1 point on a share nine times in ten, but another choice of orbitals often changes a share by 10 to 60% of itself, and typically moves a centre by 0.1 eV, or by 0.3 for an early metal's d and 0.7 for a metal's p."}, "notes": ["Our DFT code projects the states on free atoms' orbitals, made orthogonal by Löwdin's method, and our own script averages over energy, so counts and shares are approximate.", "A shell's centre is the mean energy of the middle 80% of its filled states, over all its element's atoms, and its marks are the means around their 10% and 90% points. Its count includes its share of the bonds, so a formally empty shell has one too.", "Energies are from the Fermi level, and states are counted down to −12 eV, or −17 for La 5d and P 3p. A shell may have gaps between its marks, so its centre is a mean and needn't be a level. Weight in a distant band can pull a mark far out, and the centre too.", "Densities of states are of both spins, and are converged to about 5%, except beside narrow peaks and in dips. Those at the Fermi level are averaged over about 0.1 eV, so beside a steep edge they take in its tail.", "The rest of the states lies in shells that aren't named, such as most elements' outer s, or in no orbital, as between the atoms. Most metals' empty p shells aren't projected on, so their neighbours' counts and shares take in part of that weight.", "The d shell of La is wide enough to take in part of the neighbours' states, so its weight in the filled states and at the Fermi level can be too high.", "The f shell of La is empty in the free atom, so its count is mixed in from other states, and its weight in the filled states and at the Fermi level depends much on the projection.", "These states are calculated without spin–orbit coupling, which would split Pt 5d."], "values": {"filled_shells": {"La 5d": {"electrons_per_atom": 2.0, "centre_eV": -3.23, "lower_mark_eV": -6.3, "upper_mark_eV": -0.9}, "La 4f": {"electrons_per_atom": 0.2, "centre_eV": -2.16, "lower_mark_eV": -4.9, "upper_mark_eV": -0.6}, "Rh 4d": {"electrons_per_atom": 8.4, "centre_eV": -2.32, "lower_mark_eV": -4.6, "upper_mark_eV": -1.0}, "Pt 5d": {"electrons_per_atom": 8.9, "centre_eV": -3.44, "lower_mark_eV": -5.8, "upper_mark_eV": -1.2}, "P 3p": {"electrons_per_atom": 3.4, "centre_eV": -5.42, "lower_mark_eV": -7.3, "upper_mark_eV": -1.5}}, "states_at_the_fermi_level_per_eV_per_atom": 0.42, "mean_states_per_eV_per_atom_in_ranges_from_the_fermi_level": {"−1.5 to 0 eV": 0.78, "−0.3 to 0 eV": 0.43, "0 to 0.3 eV": 0.39, "0 to 1.5 eV": 0.43}, "shares_at_the_fermi_level_percent": {"Pt 5d": 56, "La 5d": 11, "Rh 4d": 7, "P 3p": 5, "La 4f": 2, "the rest": 19}, "states_at_the_fermi_level_per_eV_per_atom_of_its_element": {"La 5d": 0.25, "La 4f": 0.04, "Rh 4d": 0.33, "Pt 5d": 0.36, "P 3p": 0.25}}, "structure": {"cell": {"a": 4.273, "b": 17.524, "c": 5.416}, "sites": [["La", "4d", 0, 0.1208, 0], ["Rh", "2b", 0.5, 0, 0.1283], ["Pt", "2a", 0, 0, 0.4979], ["Pt", "4d", 0, 0.2006, 0.4969], ["Pt", "4e", 0.5, 0.1091, 0.4979], ["Pt", "4e", 0.5, 0.2481, 0.2414], ["P", "2b", 0.5, 0, 0.725]], "relaxed_in": "r²SCAN", "starting_structure": "a calculated one, made by putting other elements into a structure from the Materials Project or the Crystallography Open Database and relaxing it with the learned potential PET-OMat"}, "ground_state": {"method": "r²SCAN", "program": "our DFT code", "energy_above_hull_meV_per_atom": 19, "magnetic_order": "none"}, "notes_on_the_results": {"notes": ["Within 1.5 eV of the Fermi level the density of states, per eV and atom and averaged over about 0.1 eV, is highest (1.55) at the lower end of that range. Within 1.5 eV of the Fermi level it is lowest (0.35) at +0.65 eV."]}, "run_times": {"this_property": ["Our DFT code, r²SCAN single point with density of states (11 atoms, 392 k-points, 2,535-point k-mesh for the density of states): 3.2 min on 16 vCPUs (Intel Xeon)."]}}